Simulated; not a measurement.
{"defect": "Ga in place of Al", "place": "1.6 Å into the amorphous Al₂O₃ from interface 2, the lower cation-terminated (001) face of In₀.₅Ga₀.₅As under Al₂O₃", "stack": "Al₂O₃ on cation-terminated In₀.₅Ga₀.₅As(001)", "series": ["Ga on the Al site of amorphous Al₂O₃ in a stack of Al₂O₃ on cation-terminated In₀.₅Ga₀.₅As(001), by its depth at interface 2, the lower cation-terminated (001) face of In₀.₅Ga₀.₅As under Al₂O₃"], "model": "The clean cell has 262 atoms and is 11.8 × 11.7 Å in the plane. It repeats 19 Å of In₀.₅Ga₀.₅As and 13 Å of amorphous Al₂O₃, with no vacuum. The cell is a periodic stack of 19 Å of In₀.₅Ga₀.₅As(001), at its own r²SCAN lattice in the plane, and 13 Å of amorphous Al₂O₃, of about 3.2 g/cm³. The alloy is ordered, with In and Ga in alternate planes that are normal to the interface. The channel's two faces have 19 In–O, 14 Ga–O and 2 Ga–H bonds. The film has just enough oxygen to close every shell. The learned potentials NEP89 and PET-MAD melted the film and cooled it over about 140 ps, with restraints that kept the faces' chosen bonds, the layers and a small dipole, and kept it from crystallising. It was chosen from several such quenches for a clean gap and a weak field in the channel, in r²SCAN. r²SCAN made and undid 12 defects in it, to let it settle, and relaxed its atoms and its period. A real interface has many local structures, and this is only one model. The disorder of so small a cell leaves a built-in field of about 0.5 V/nm in the film, in HSE06, which shifts its levels with depth.", "method": "Plane-wave PAW DFT in our DFT code, with waves that fade out about a cutoff of 510 eV and end at 561, the one k-point (¼, ¼, ¼) and 0.01 eV of Gaussian smearing. The meta-GGA r²SCAN and the screened hybrid HSE06 each relaxed all the atoms, at a fixed lattice. The learned potential PET-MAD, which knows no charge, relaxed 48 starts near this site and proposed 10 forms. Rough neutral single points, and then the relaxed states' orbitals, suggested which charges could be stable with the Fermi level between about -1.6 and 2.5 eV on HSE06's scale below. No charge past ±4 was tried, nor past ±2 in a cell that differs from the clean one only by an O atom or an added H. r²SCAN relaxed the likeliest forms, and some that were built by rule, with the charge 0 or −1. In each charge that it held, it also relaxed any new form among the lowest two that another learned potential found from those forms and 32 or more distortions. That search had two rounds, whose starts and forms are counted together, repeats included. The second had more and other distortions, and handed up to twice as many forms to r²SCAN. HSE06 relaxed the lowest of them and further starts, with the charge 0 or −1. Each charge's lowest state was then solved again, in every functional, with a free spin and a search for lower electronic states. A charge counts only if it stays at the defect. Its periodic images are removed by this study's own solution of Komsa and Pasquarello's model, with a Gaussian charge and a fitted dipole between layers of calculated permittivity, lined up at the far atoms. As a check, HSE06 relaxed each state again in a cell of twice the area, without that search. A layer's band edges are calculated apart, in the same functional on a k-mesh, and lined up by the potential at its inner atoms. They are the bulk material's, and lack a thin layer's confinement, though a monolayer's are those of the lone sheet. A crystal's have r²SCAN's shift from spin–orbit coupling, which nothing else has, and a glass's lie in the tails of its bands. No energy has vibrations or temperature.", "known_errors": "Against 10 measured levels of dangling bonds at Si and SiC under SiO₂, HSE06 was 0.58 eV off on average (28% of the gap). That failed our check, as it did no better between like cases than predicting no change. On Si its +1/0 levels were on average 0.31 eV too low (28%), and its 0/−1 levels 0.13 eV too high (12%). On SiC those of a C adatom over a second-layer C, which may not be the measured centre, were 2.01 eV too high (62%). Against 46 measured levels of main-group defects in bulk crystals, placed in the middle of such stacks' channels, HSE06 gave a value for 43, and was 0.13 eV off on average (7% of the gap). That missed our marks, but beat predicting no change between like cases. Against 24 measured levels of transition metals placed likewise, HSE06 was 0.18 eV off on average (13% of the gap). That passed our check. Against 9 measured levels in insulators, which are less surely assigned, HSE06 gave a value for 7, and was 0.54 eV off on average (8% of the insulator's calculated gap), mostly too low. That missed our marks, but beat predicting no change between like cases. Against 36 measured valence offsets at insulators, HSE06 was 0.73 eV off on average (36% of their size), mostly too low. That missed our marks, but beat predicting no change between like cases. HSE06's isotropic hyperfine couplings were a median of 22% from 9 measured ones. That missed our marks, but beat predicting no change between like cases. This stack's HSE06 barrier for holes from In₀.₅Ga₀.₅As into amorphous Al₂O₃, as a mean over its interfaces, is 0.50 eV (19%) under one laboratory's measurement. This stack's HSE06 barrier for electrons from the valence edge of In₀.₅Ga₀.₅As into amorphous Al₂O₃, as a mean over its interfaces, is 0.08 eV (2%) under the median of 2 laboratories' measurements. A 4×4 k-mesh moved r²SCAN's formation energies of seven defects by up to 0.03 eV (about 1%) in a stack on Si that is 12 Å wide, and a Si vacancy's by 0.18 eV (about 5%) in one of 11 Å. The search for forms had one round unless the method says two, and it can miss a lower one, above all in a glass. After one round, a harder search put some charge over 0.1 eV lower in r²SCAN in 18 of 70 random defects, by 0.55 eV on average (19% of those formation energies) and up to 1.3. After two, a third round did so in 8 of 50 others, by 0.47 eV on average (23% of those formation energies) and up to 1.0. A state with fewer than two unpaired electrons had our DFT code's light search for lower electronic states, and its standard one lowered none of 180 such states. In 139 defects, VASP's r²SCAN levels on the same structures differed by 0.02 eV on average (0.8% of the first layer's HSE06 gap).", "notes": ["None of the other charges that were tried gave HSE06 a deep level in that range. This cell can't show a shallow level.", "The defect may have further levels in its own layer's wider gap, since a charge whose orbital lies in the bands of In₀.₅Ga₀.₅As can't be kept on it here."], "conventions": "Edges, levels and orbitals count from each functional's own valence edge of In₀.₅Ga₀.₅As, where that layer comes nearest to the defect. A formation energy has the Fermi level there, and exchanges atoms with α-Ga and fcc Al. A solid element has its r²SCAN structure, a dense k-mesh, and no spin unless it's Cr, Mn, Fe, Co or Ni. A hybrid's energy for a metal is a doubtful zero, as the program often warned there of an unstable state, and its search lowered Co and Ni by 0.1 to 0.3 eV an atom. Atoms keep their numbers in the clean stack. The near atoms' places count from the defect's centre, with z across the layers. Each is at its periodic image nearest that, so a bond may cross the cell's edge. An IAO charge is an atom's charge in our DFT code's intrinsic atomic orbitals.", "the_site_in_the_clean_stack_in_HSE06": {"atoms": [{"atom": "Al220", "bonds_angstrom": ["O 1.716", "O 1.757", "O 1.776", "O 1.781"], "bond_angles_degrees": [94.2, 97.7, 105.1, 110.5, 116.8, 131.7], "iao_charge": 1.34}]}, "band_edges_eV": {"HSE06": {"In₀.₅Ga₀.₅As": {"valence": 0.0, "conduction": 0.52}, "amorphous Al₂O₃": {"valence": -2.0, "conduction": 3.44}}, "HISS": {"In₀.₅Ga₀.₅As": {"valence": 0.0, "conduction": 0.84}, "amorphous Al₂O₃": {"valence": -2.49, "conduction": 4.02}}, "TASK": {"In₀.₅Ga₀.₅As": {"valence": 0.0, "conduction": 0.83}, "amorphous Al₂O₃": {"valence": -1.53, "conduction": 4.59}}, "r²SCAN": {"In₀.₅Ga₀.₅As": {"valence": 0.0, "conduction": 0.19}, "amorphous Al₂O₃": {"valence": -1.39, "conduction": 2.98}}, "G₀W₀ from HSE06, in the bulk crystal, on HSE06's scale, with no like correction to the defect's levels": {"known_error": "G₀W₀'s edges aren't shown to be better than the hybrids'. It has no vertex terms or vibrations, its gap of Si is 1.41 eV, or 26% over the 1.12 measured at room temperature, and a start from r²SCAN made seven crystals' gaps 6 to 15% narrower.", "In₀.₅Ga₀.₅As": {"valence": -0.53, "conduction": 0.14}}}, "lowest held charges as the Fermi level rises through the gap of In₀.₅Ga₀.₅As": {"HSE06": ["0"], "HISS": ["0"], "TASK": ["0"], "r²SCAN": ["0"]}, "charge_states": [{"charge": "0", "in_HSE06": {"net_spin_moment_mu_B": 0, "atoms": [{"atom": "Ga263", "bonds_angstrom": {"O125": 1.836, "O260": 1.843, "O175": 1.857, "O120": 1.863}, "bond_angles_degrees": [92.2, 100.0, 108.6, 109.6, 117.6, 122.8], "iao_charge": 1.14}, {"atom": "In3", "bonds_angstrom": {"O123": 2.098, "O118": 2.172, "As11": 2.597, "As14": 2.601}, "bond_angles_degrees": [89.5, 92.9, 110.8, 114.0, 118.1, 123.8], "iao_charge": 0.82, "iao_charge_in_the_clean_stack": 0.83}, {"atom": "O128", "bonds_angstrom": {"Al140": 1.676, "Ga8": 1.78}, "bond_angles_degrees": [149.1], "iao_charge": -0.89, "iao_charge_in_the_clean_stack": -0.83}, {"atom": "Al140", "bonds_angstrom": {"O128": 1.676, "O178": 1.759, "O123": 1.785, "O169": 1.787}, "bond_angles_degrees": [98.1, 98.1, 111.9, 113.6, 117.1, 118.9], "iao_charge": 1.32, "iao_charge_in_the_clean_stack": 1.31}, {"atom": "O175", "bonds_angstrom": {"Al221": 1.713, "Ga263": 1.857, "Al187": 1.87}, "bond_angles_degrees": [109.1, 116.1, 126.8], "iao_charge": -0.84, "iao_charge_in_the_clean_stack": -0.92}, {"atom": "Al221", "bonds_angstrom": {"O175": 1.713, "O240": 1.77, "O169": 1.774, "O194": 1.794}, "bond_angles_degrees": [98.9, 106.9, 109.3, 111.9, 112.7, 115.6], "iao_charge": 1.32, "iao_charge_in_the_clean_stack": 1.29}, {"atom": "O228", "bonds_angstrom": {"Al187": 1.802, "Al161": 1.835, "Al190": 1.836}, "bond_angles_degrees": [95.2, 95.5, 144.5], "iao_charge": -0.93, "iao_charge_in_the_clean_stack": -0.92}], "new_bonds_angstrom": {"In3–O118": 2.17, "O120–Ga263": 1.86, "O125–Ga263": 1.84, "Al161–O228": 1.83, "O165–Al213": 2.09, "O175–Al187": 1.87, "O175–Ga263": 1.86, "Al190–O228": 1.84, "Al218–O254": 1.97, "O260–Ga263": 1.84}, "broken_bonds_angstrom": {"In3–O128": 3.15, "Al140–O175": 3.55, "Al221–O228": 3.59}, "largest_move_of_a_host_atom_angstrom": {"within 5 Å": 1.37, "beyond": 0.82}, "included_correction_for_periodic_images_eV": -0.01, "near_atoms_angstrom": {"Ga263": [0.0, 0.0, 0.0], "O125": [-1.46, 1.08, 0.29], "O260": [1.47, 0.76, -0.82], "O175": [-0.6, -1.71, -0.4], "O120": [0.32, -0.18, 1.83], "O215": [-0.84, 0.84, -2.3], "In5": [-1.26, 1.15, 2.34], "Al242": [0.68, 1.81, -2.23], "Al221": [0.18, -2.5, -1.7], "Al190": [-2.63, 0.98, -1.18], "O228": [-2.93, -0.82, -1.04], "Ga8": [1.57, -1.32, 2.59], "Al187": [-2.35, -2.35, -0.26], "O240": [0.99, -1.44, -2.87], "Al213": [2.71, 2.02, -0.36], "O165": [1.07, 3.15, -1.0], "O128": [2.49, -2.33, 1.46], "O178": [3.2, -1.67, -1.31], "Al140": [2.74, -2.87, -0.11], "O169": [1.38, -3.61, -1.0], "Al161": [-4.44, -0.68, -0.01], "O194": [-0.88, -3.71, -2.49], "O123": [4.07, -4.02, 0.23], "In3": [4.58, -4.57, 2.19], "As14": [2.86, 5.8, 3.57], "As11": [-5.77, -3.13, 3.75], "O118": [5.52, 5.32, 1.54]}}, "change of HSE06's formation energy in a cell of twice the area, eV": 0.15, "higher_forms_without_the_electronic_search": {"r²SCAN": [{"eV_higher": 0.62, "net_spin_moment_mu_B": 0, "new_bonds_angstrom": {"O120–Ga263": 1.87, "O125–Ga263": 1.85, "O175–Ga263": 1.79, "O260–Ga263": 1.84}}]}}], "to_add_to_HSE06's_formation_energies_eV": {"with Al from amorphous Al₂O₃ that is in equilibrium with the element O": -7.49}, "charges_tried_and_not_held": {"HSE06": {"−1": "an electron lay in the stack's own empty states, wholly or in part"}, "r²SCAN": {"−1": "an electron lay in the stack's own empty states, wholly or in part"}}, "agreement_of_the_functionals": {"formation_energies_of_one_sign": "1 of 1"}, "run_times": ["r²SCAN relaxation in our DFT code, 4 runs (262 atoms): 152 to 394 s each on 16 vCPUs (AMD EPYC, AMD EPYC 9755).", "search of the defect's forms with the learned potential PET-MAD, 2 runs (262 atoms): 158 to 318 s each on 16 vCPUs (Intel Xeon).", "r²SCAN single point with a search for lower states in our DFT code (262 atoms): 114 s on 32 vCPUs (AMD EPYC).", "r²SCAN rough single points on the proposed forms in our DFT code, 2 runs (262 atoms): 44 to 304 s each on 16 vCPUs (AMD EPYC, AMD EPYC 9755).", "r²SCAN relaxation in our DFT code, 5 runs (262 atoms): 14 to 29 s each on one H100.", "relaxations with a learned potential, and not DFT, 2 runs (262 atoms): 10 to 12 s each on one shared H100.", "r²SCAN single point with a search for lower states in our DFT code, 2 runs (262 atoms): 15 to 16 s each on one H100.", "HSE06 relaxation in our DFT code (262 atoms): 330 s on 32 vCPUs (AMD EPYC).", "HSE06 single point with a search for lower states in our DFT code (262 atoms): 55 s on one H200.", "HSE06 relaxation in our DFT code, 3 runs (262 to 524 atoms): 22 to 79 s each on one H100.", "HSE06 single point with a search for lower states in our DFT code (262 atoms): 70 s on one H100.", "HISS single point with a search for lower states in our DFT code, 2 runs (262 atoms): 71 to 74 s each on one H100.", "TASK single point with a search for lower states in our DFT code (262 atoms): 15 s on one H100.", "TASK single point with a search for lower states in our DFT code (262 atoms): 143 s on 32 vCPUs (AMD EPYC).", "HSE06 relaxation in our DFT code (524 atoms): 81 s on one H200."]}